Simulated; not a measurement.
{"formula": "Ca2GaIrO6", "space_group": "C2/m", "property": "relaxed structure and formation energy", "method": {"name": "r²SCAN", "program": "Our DFT code, and our DFT code for spin–orbit coupling, in r²SCAN's locally collinear form", "known_error": "On oxides and halides in our tests, it missed measured formation enthalpies by 0.07 eV per atom and volumes by 1% on average. Its competing phases and elements may have used one too. Put on one zero, their energies agreed within 0.13 meV per atom in nine of ten, but about one magnetic run in fifty ended in another state."}, "notes": ["A learned potential took the relaxation's first steps, and DFT finished it. No distortion of lower symmetry was looked for, except any that an order of spins or orbitals brings, so the crystal may be unstable against one.", "The values with spin–orbit coupling rest on a further run, with no atom moved and the spins started along c. All the others leave it out. In our tests on six compounds, our DFT code and VASP differed by 0.01 eV per atom on average in the coupling's effect on the formation energy.", "The hull is built from a list of measured and predicted phases of these elements, in the same method. Most of those were relaxed by a learned potential and then loosely by DFT, which in a few left the potential's cell as it was.", "In our tests the cohesive energies of 22 transition metals missed by 0.4 eV per atom on average, and a compound carries its elements' errors in proportion.", "A label such as O1 counts that element's sites, in the structure's order.", "The formation energy is relative to fcc Ca, α-Ga, fcc Ir and O₂ molecules.", "Our list of phases has no other structure of this formula, so none was compared.", "Its gap is called direct or indirect in the zone of the magnetic cell, which is twice as large as the crystal's primitive cell and folds its bands.", "Its two gaps alone don't show whether spin–orbit coupling has inverted the bands.", "The magnetic orders were compared without spin–orbit coupling, which is strong on Ir, and can change which is lowest.", "r²SCAN can choose the wrong magnetic order, or give one to a crystal that really has none."], "caution": "Some of these results are doubtful; see the notes after them.", "structure": {"cell": {"a": 9.365, "b": 5.405, "c": 5.454, "beta": 125.33}, "sites": [["Ca", "4i", 0.2504, 0, 0.7369], ["Ga", "2a", 0, 0, 0], ["Ir", "2d", 0, 0.5, 0.5], ["O", "4i", 0.2487, 0, 0.1538], ["O", "8j", 0.0527, 0.2487, 0.3057]], "relaxed_in": "r²SCAN", "before_relaxation": {"source": "a calculated one, made by putting other elements into a structure from the Materials Project or the Crystallography Open Database and relaxing it with the learned potential PET-OMat", "space_group": "C2/m", "cell": {"a": 9.475, "b": 5.475, "c": 5.521, "beta": 125.38}, "sites": [["Ca", "4i", 0.2502, 0, 0.7339], ["Ga", "2a", 0, 0, 0], ["Ir", "2d", 0, 0.5, 0.5], ["O", "4i", 0.2513, 0, 0.1533], ["O", "8j", 0.0548, 0.2495, 0.3059]]}}, "values": {"formation_energy_eV_per_atom": -2.142, "energy_above_hull_meV_per_atom": 51, "cohesive_energy_eV_per_atom": 5.26, "band_gap_eV": 0.16, "gap_is_direct": false, "least_direct_gap_eV": 0.23, "density_g_per_cm3": 6.46, "volume_Å3_per_atom": 11.26, "magnetic_order": "antiferromagnetic", "kind_of_order_is_decided_in_this_method": true, "net_moment_μB_per_formula_unit": 0.0, "formation_energy_with_spin_orbit_eV_per_atom": -2.156, "band_gap_with_spin_orbit_eV": 0.1, "dimensions_of_bonding": 3, "is_polar": false, "nearest_neighbours_Å": {"Ir–O": 1.95, "Ga–O": 1.97, "Ca–O": 2.28}, "neighbours": {"Ca": "7 O (5 at 2.28 to 2.41 and 2 at 2.77 Å) [4 more O at 3.03 to 3.05 Å]", "Ga": "6 O at 1.97 Å [GaO₆ octahedron, angles 86 to 94°]", "Ir": "6 O (4 at 1.95 and 2 at 1.99 Å) [IrO₆ octahedron]", "O1": "1 Ga at 1.97 Å, 1 Ir at 1.99 Å (Ga–O–Ir 150°) and 3 Ca (1 at 2.28 and 2 at 2.77 Å)", "O2": "1 Ir at 1.95 Å, 1 Ga at 1.97 Å (Ir–O–Ga 156°) and 2 Ca at 2.39 and 2.41 Å"}, "shortest_distances_of_other_pairs_Å": {"Ca–Ir": 3.26, "Ca–Ga": 3.28, "Ca–Ca": 3.74, "Ga–Ir": 3.82}, "lowest_mixture_of_other_formulas": [{"formula": "Ca5Ir3O12", "space_group": "P-62m", "share_of_atoms": 0.5, "formation_energy_eV_per_atom": -2.159, "structure_is_from": "OQMD"}, {"formula": "Ga2O3", "space_group": "C2/m", "share_of_atoms": 0.25, "formation_energy_eV_per_atom": -2.087, "structure_is_from": "the Materials Project"}, {"formula": "Ca3IrO6", "space_group": "R-3", "share_of_atoms": 0.25, "formation_energy_eV_per_atom": -2.364, "structure_is_from": "OQMD"}], "energy_above_that_mixture_meV_per_atom": 51}, "notes_on_the_results": {"notes": ["Through its 7 O, Ca shares edges with 4 Ca, 3 Ga and 3 Ir, and corners with 2 Ca, 1 Ga and 1 Ir. Through its 6 O, Ga shares edges with 6 Ca, and corners with 2 Ca and 6 Ir. Through its 6 O, Ir shares edges with 6 Ca, and corners with 2 Ca and 6 Ga.", "In its magnetic order, a distortion strains the crystal by up to 0.6% and shifts atoms by up to 0.03 Å, which is averaged out in the structure that is given. Before that averaging, Ir has 6 O (2 at 1.93, 2 at 1.98 and 2 at 1.99 Å).", "Without a U, the gap in r²SCAN of a compound with moments on an open d shell can be several times too narrow.", "By the formula's charges, its Ir has four 5d electrons, and in an octahedron spin–orbit coupling usually leaves such an ion with no moment (J = 0). So the real crystal may well have no moments on Ir, and no order of them. In our tests K₂OsBr₆ and Ba₂YIrO₆ kept their moments even with the coupling, though both are really non-magnetic (Warzanowski et al., doi:10.1103/PhysRevB.108.125120, 2023; and Hammerath et al., arXiv:1707.06027, 2017).", "The two runs' gaps are 0.10 eV with the coupling and 0.18 eV without it. The gap with the coupling is given as it stands, so its difference from the ground state's own gap includes the change of PAW data. The run with the coupling was started afresh, and also from larger moments. The starts ended within 0.1 meV per atom of each other, and the first is given. The spins' common axis was held where it started, and another may be lower in energy.", "With spin–orbit coupling, Ir's spin density can point many ways within each atom, and r²SCAN has no unique form for that. The run with it takes the locally collinear form, which follows the spin's direction at each point. The gap and Ir's spin can depend strongly on that choice, and on the code. The projected form, which is our DFT code's default and takes only the spin along one axis, tends to give narrower gaps, and the multicollinear form wider ones. None is known to be the most accurate. We haven't tested this form's energies or densities of states against another code."]}, "run_times": {"relaxation_and_ground_state": ["The learned potential PET-MAD, first guess at the structure, which DFT may not use (10 atoms): 12 s on 4 vCPUs (AMD EPYC).", "Our DFT code, r²SCAN single point, 8 runs (10 atoms): from 8 s (72 k-points, spin-polarised) to 18 s (192 k-points, spin-polarised, light settings) on 4 vCPUs (AMD EPYC), summing to 1.9 min.", "Our DFT code, r²SCAN single point, 10 runs (spin-polarised): from 9 s (20 atoms, 90 k-points, light settings) to 66 s (20 atoms, 500 k-points) on 16 vCPUs (AMD EPYC), summing to 4.0 min.", "Our DFT code, r²SCAN relaxation, 3 runs (spin-polarised): from 24 s (10 atoms, 7×7×7 k-mesh, 5 steps) to 67 s (20 atoms, 192 k-points, 8 steps) on 16 vCPUs (AMD EPYC), summing to 2.4 min.", "Our DFT code, r²SCAN single point with band energies, 3 runs (20 atoms, 500 k-points, spin-polarised): from 50 s (bands at 54 k-points) to 72 s (bands at 296 k-points) on 16 vCPUs (AMD EPYC), summing to 3.0 min.", "Our DFT code, r²SCAN single point with band energies (20 atoms, 60 k-points, bands at 15 k-points, spin-polarised): 67 s on 4 vCPUs (Intel Xeon).", "Our DFT code, r²SCAN+SOC single point with band energies, 2 runs (20 atoms, 60 k-points, bands at 15 k-points, with a search for the band edges over many further k-points): 7.1 to 11 min each on 4 vCPUs (Intel Xeon).", "Together these used 3.9 vCPU-hours."]}}